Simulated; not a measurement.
{"formula": "ZnCrO4", "space_group": "P2_1/c", "property": "elastic stiffness", "method": {"name": "r²SCAN, from the stresses under strains of about 1% with the atoms relaxed, at 0 K", "program": "dft", "known_error": "In our tests of r²SCAN on semiconductors and insulators without moments, the bulk modulus was typically 6% from the measured one (167 crystals), and the shear modulus 4%, mostly too high (57)."}, "notes": ["The constants are the independent ones, in Voigt's notation, with x along a and y in the plane of a and b.", "The first three moduli are a polycrystal's, as Hill's means of Reuss's and Voigt's bounds, and they give the sound speeds and the Debye temperature. The hydrostatic bulk modulus is a single crystal's, in the limit of zero pressure. The minimum conductivity is Cahill's estimate of what vibrations alone would carry in the same solid fully disordered, at high temperature, and isn't the crystal's.", "An elastically stable crystal can still have unstable vibrations.", "The remaining notes are on the crystal's structure and ground state.", "The gap in r²SCAN is typically 20 to 30% too narrow, by our tests."], "caution": "Some of these results are doubtful; see the notes after them.", "structure": {"cell": {"a": 5.138, "b": 8.171, "c": 8.073, "beta": 115.4}, "sites": [["Zn", "4e", 0.0924, 0.0385, 0.3368], ["Cr", "4e", 0.3485, 0.7001, 0.5825], ["O", "4e", 0.1378, 0.6326, 0.0316], ["O", "4e", 0.2272, 0.5806, 0.4043], ["O", "4e", 0.3325, 0.6056, 0.756], ["O", "4e", 0.3205, 0.2586, 0.8635]], "relaxed_in": "r²SCAN", "starting_structure": "a calculated one from the Alexandria database"}, "values": {"bulk_modulus_GPa": 47.5, "shear_modulus_GPa": 24.0, "young_modulus_GPa": 61.7, "poisson_ratio": 0.28, "elastically_stable": true, "elastic_constants_GPa": {"C11": 94.2, "C12": 43.1, "C13": 49.4, "C22": 107, "C23": 31.9, "C33": 72.5, "C44": 27.1, "C55": 27.6, "C66": 33.7, "C15": -15.1, "C25": -11.4, "C35": -29.1, "C46": 3.0}, "density_g_per_cm3": 3.94, "hydrostatic_bulk_modulus_GPa": 37.0, "bulk_modulus_bounds_GPa": [37.0, 58.0], "shear_modulus_bounds_GPa": [20.4, 27.6], "universal_anisotropy_index": 2.3, "bulk_over_shear_modulus": 1.98, "young_moduli_along_x_y_z_GPa": [54.4, 85.0, 28.4], "linear_compressibilities_along_x_y_z_per_TPa": [1.48, 5.34, 20.2], "longitudinal_sound_speed_km_per_s": 4.5, "transverse_sound_speed_km_per_s": 2.47, "mean_sound_speed_km_per_s": 2.75, "debye_temperature_K": 351, "minimum_lattice_thermal_conductivity_W_per_m_K": 0.96}, "ground_state": {"method": "r²SCAN", "program": "dft", "energy_above_hull_meV_per_atom": 27, "magnetic_order": "none"}, "notes_on_the_results": {"notes": ["The crystal is so anisotropic that its polycrystal's bulk modulus, and what follows from that, is only a rough guide.", "The remaining notes are on the crystal's structure and ground state.", "The crystal's relaxation moved far from the starting structure.", "The crystal lies 27 meV per atom above another structure of this formula, one from the Materials Project in space group Cmcm."]}, "run_times": {"this_property": ["r²SCAN relaxation in a fixed cell for the elastic constants, 9 runs (24 atoms, 60 k-points): from 10 s (2 steps) to 55 s (6 steps) on 16 vCPUs (Intel Xeon), summing to 4.6 min."]}}